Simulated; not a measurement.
{"formula": "UGeCl6", "space_group": "R-3", "property": "band gap", "method": {"name": "HSE06, without phonons or spin–orbit coupling", "program": "dft", "known_error": "We have no test on such magnets, and in our tests on four magnetic dioxides of actinides HSE06 missed the measured gap by 0.3 eV on average."}, "notes": ["The least direct gap is taken within one spin.", "Spin–orbit coupling, which is left out, splits a partly filled f shell, and may change this gap markedly.", "Coordinates of k are in the reciprocal axes of the conventional cell.", "The remaining notes are on the crystal's structure and ground state.", "The ground state's moments on uranium are the spins alone, without the orbital moments that spin–orbit coupling brings. The real moments on uranium, and their order, may be quite different, or they may vanish.", "r²SCAN+U can choose the wrong magnetic order, or give one to a crystal that really has none."], "caution": "Some of these results are doubtful; see the notes after them.", "values": {"band_gap_eV": 2.42, "gap_type": "indirect", "valence_top_at": "zone-boundary point k = (0, 0, 1.5)", "conduction_bottom_at": "zone-boundary point k = (0, 0.5, 1)", "least_direct_gap_eV": 2.68, "least_direct_gap_at": "zone-boundary point k = (0, 0, 1.5)", "band_gap_with_spin_orbit_eV": null, "sizes_of_the_largest_moments_within_atomic_spheres_μB": {"U": 1.88}}, "structure": {"cell": {"a": 6.545, "c": 18.393}, "sites": [["U", "3a", 0, 0, 0], ["Ge", "3b", 0, 0, 0.5], ["Cl", "18f", 0.0043, 0.3405, 0.7506]], "relaxed_in": "r²SCAN+U (U = 1 eV on uranium)", "starting_structure": "a calculated one from the Alexandria database"}, "ground_state": {"method": "r²SCAN+U", "program": "dft", "energy_above_hull_meV_per_atom": 66, "band_gap_eV": 1.17, "band_gap_with_spin_orbit_eV": 0.97, "magnetic_order": "ferromagnetic", "kind_of_order_is_decided_in_this_method": false}, "notes_on_the_results": {"notes": ["Both edges belong to the majority spin.", "HSE06's state is the lower of two that were found with the d or f orbitals filled differently, by 99 meV per atom.", "HSE06 with spin–orbit coupling isn't set up here for magnets. The change that the coupling makes in r²SCAN+U would leave a gap of 2.22 eV, but what it does to this partly filled shell there needn't hold in HSE06.", "The remaining notes are on the crystal's structure and ground state.", "The magnetic order is undecided, since the lowest states are too close to rank with confidence.", "The gap depends on the order: in r²SCAN+U and on the same k-points, another state, with opposed spins and no net moment, has a gap that is 0.19 eV wider."]}, "run_times": {"this_property": ["HSE06 single point with band energies, 2 runs (8 atoms, 50 k-points, bands at 2 k-points, spin-polarised): 1.7 to 8.0 min each on 16 vCPUs (Intel Xeon).", "PBEsol+U single point, 2 runs (8 atoms, 16 k-points, spin-polarised): 8 to 11 s each on 4 vCPUs (Intel Xeon).", "PBEsol+U search for the lowest filling of the orbitals (8 atoms, 16 k-points, spin-polarised, light settings): 28 s on 4 vCPUs (Intel Xeon).", "Together these used 2.6 vCPU-hours."]}}